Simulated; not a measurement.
{"fragment": "SiHF", "formula": "SiHF", "face": "Rh(100)", "about": "Part of a network of reactions for the thermal atomic layer deposition of Rh on itself. The slab was cut from the crystal at rev-vdW-DF2's lattice (a = 3.811 Å), and is 7.6 Å thick, with its lowest 60% of atoms held. In rev-vdW-DF2 its surface energy is 14% above that of the lowest face that was tried, (111). In rev-vdW-DF2's tests of this slab with Cl, CO and an adatom, a finer k-mesh than the energies' moved an energy of adsorption by up to 0.01 eV (0.6%), a wider cell (where the site was the same) by 0.007 eV (0.4%), and more held layers by 0.02 eV (1.1%), where the percentages are of those energies' mean size.", "method": "Plane-wave PAW DFT. rev-vdW-DF2 made the structures and vibrations, from starts that learned potentials proposed, and r²SCAN+rVV10, optB88-vdW and RPBE are single points on those structures. optB88-vdW is close kin to rev-vdW-DF2, so their agreement shows little, and RPBE has no dispersion, so it binds large fragments too weakly. A star marks what is adsorbed. Each fragment is alone in its cell on a clean face, where a film that grows is crowded and rough. Energies are electronic, with no zero-point energy unless they say so. The slab is Rh80, with its lowest 48 atoms held, in a cell of 1.16 nm² by 22.5 Å, with a dipole correction. Its k-mesh is 2×2 shifted for structures and 3×3 for energies, which are extrapolated from a Gaussian smearing of 0.2 eV. Each energy had a search for lower electronic states. rev-vdW-DF2's also tested for a magnet, and the other methods have spin only where it found one. Free molecules and solids were relaxed in rev-vdW-DF2 too, in cells and meshes of their own, and each method has one cutoff for them and the slab. Atoms count as bonded within 1.22 times the sum of their covalent radii plus 0.1 Å, and hollows of different stacking aren't told apart. Wavenumbers are with the slab held still, so by the reduced mass the stretch of a bond to one of its atoms is too low, by up to about half where that atom is much the lighter.", "search": "The learned potential PET-MAD relaxed 40 starts, which were made by docking it at random sites. Another learned potential relaxed 96 more starts. DFT relaxed 2 of the proposed structures.", "known_errors": ["Against 9 binding energies of H, O and small molecules on Ru, Rh and Ir, derived from measurements, the mean absolute error was 0.33 eV (29% of the mean size) in rev-vdW-DF2, 0.49 (43%) in r²SCAN+rVV10, 0.33 (29%) in optB88-vdW and 0.29 (25%) in RPBE. In rev-vdW-DF2, all of them were too strong. RPBE's error is mostly that of NH₃ and two alkanes, which it binds too weakly or not at all. In rev-vdW-DF2, 7 differences between them of over 0.2 eV (0.61 on average) were 25% off, and 100% had the right sign. So rev-vdW-DF2 missed our pass mark (0.2 eV and 25%, with differences under 50% off and 85% right in sign). Trends between faces are barely tested. No measured case had a halogen, a precursor or a large ligand, or was on Mo or a compound.", "A random 75 early fragments were searched again, about three times as hard and from another seed. In rev-vdW-DF2 that found a state over 0.1 eV lower (3% of a mean formation energy) in 6 of them, by at most 0.8 eV. The larger ones among them had had about 50 to 65 starts on PET-MAD, where later ones have 112."], "first_starts_that_became_something_else_on_PET-MAD": {"SiF* + H*": 40}, "outcome": "No minimum was found in which it stays whole. In rev-vdW-DF2 the lowest of its starts relaxed to SiF* + H*.", "run_times": ["a search for a fragment's poses with the learned potential PET-MAD (83 atoms): 222 s on 16 vCPUs (Intel Xeon).", "relaxations with a learned potential, and not DFT (83 atoms): 28 s on one shared H100.", "rev-vdW-DF2 relaxation of a slab, 3 runs (80 to 83 atoms): 67 to 193 s each on 16 vCPUs (AMD EPYC, Intel Xeon).", "rev-vdW-DF2 single point on a slab, with a search for lower electronic states, 2 runs (80 atoms): 26 to 531 s each on 16 vCPUs (AMD EPYC).", "r²SCAN+rVV10 single point on a slab, with a search for lower electronic states (80 atoms): 309 s on 16 vCPUs (Intel Xeon).", "optB88-vdW single point on a slab, with a search for lower electronic states (80 atoms): 98 s on 16 vCPUs (Intel Xeon).", "RPBE single point on a slab, with a search for lower electronic states (80 atoms): 41 s on 16 vCPUs (Intel Xeon)."]}